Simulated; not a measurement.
{"film": "CoSi2", "face": "CoSi₂(110)", "precursor": "Co(EtCp)2", "co_reactants": ["SiH3Cl"], "abbreviations": {"EtCpH": "1-ethylcyclopentadiene, C7H10", "EtCp": "ethylcyclopentadienyl, C7H9"}, "about": "A calculated cycle of thermal atomic layer deposition (ALD), in growth on one face of the film itself, so it says nothing of nucleation on another material. Its values are calculated, and use a measurement only where they say so. The precursor and the process may never have been tried, and volatility wasn't calculated. * marks an adsorbed species, (g) a gas and (s) a solid. Formulas show which atoms are joined, and no multiple bonds.", "caveat": "In rev-vdW-DF2's tests of this slab with Cl, CO and an adatom, a finer k-mesh than the energies' moved an energy of adsorption by up to 0.03 eV (1.8%), a wider cell (where the site was the same) by 0.02 eV (1.3%), and more held layers by 0.03 eV (1.8%), where the percentages are of those energies' mean size.", "series": ["Thermal ALD on CoSi₂(110) with SiH3Cl, in which the metal's precursor changes", "Thermal ALD on CoSi₂(110) from Co(EtCp)2, in which the co-reactant changes", "Thermal ALD from Co(EtCp)2 and SiH3Cl, in which the film or its face changes"], "conditions": "Co(EtCp)2 at 10 Pa for 2 s, then SiH3Cl at 100 Pa for 10 s, each followed by 5 s in vacuum.", "method": {"slab": "The slab was cut from the crystal at rev-vdW-DF2's lattice (a = 5.349 Å), and is 7.6 Å thick, with its lowest 60% of atoms held and Co and Si outermost. In rev-vdW-DF2 its surface energy is 16% above that of the lowest face that was tried, (111), at chemical potentials midway between those of the film's equilibria with its two neighbouring solids.", "dft": "Plane-wave PAW DFT in our DFT code. Each adsorbed fragment and each step was calculated alone on a slab about 11 to 14 Å wide. Learned potentials proposed poses and paths, and rev-vdW-DF2 gave the structures and the adsorbates' harmonic vibrations. r²SCAN+rVV10, optB88-vdW and RPBE are single points on those. optB88-vdW is close kin to rev-vdW-DF2, so their agreement shows little. RPBE has no dispersion, and can leave a molecule unbound on those structures, which acts as a false barrier to its landing, so its kinetics means little for bulky precursors.", "network": "The steps were listed by rule: the loss of each ligand, the scissions of small fragments, chosen transfers of H and of ligands, and the ways to volatile products. A step outside that list may be faster. A metal complex or silane that any of our cycles doses is taken only in the pose in which it lands, even where a step makes it on the face. Some have a form that is lower by 0.2 to about 2 eV, so such a step can be far too slow. A larger ligand breaks down only by the one or two routes that a rough search with the learned potential PET-MAD found easiest, and takes H in one order. That choice matters: for one Ru precursor, adding other cycles' carbon fragments cut the growth 7 to 600 times, and the precursor's own deposition thousands of times.", "rates": "Harmonic transition-state theory, on the adsorbates' own modes less a saddle's lowest, with those under 50 cm⁻¹ raised to that, and ideal gases with their full entropy. There's no tunnelling, and equivalent paths count once. Diffusion and a molecule's landing in its adsorbed state are assumed to have no barrier. An atom joins or leaves a solid, with no barrier, as a bare adatom. On a flat face a lone one usually lies well above the solid, so the last ligand may leave more easily at a real step or island. A metal atom can also do so with one of the face's O, as at a kink, and in a further run with one halogen. Either can give etching, which may or may not be real. Where DFT's layers of a compound film's own elements, or of Al or Zn, gather into islands, atoms also pass straight between those and the solids, which can speed etching as well as growth, though a step's values are a lone adatom's. Other atoms first have to leave theirs.", "simulation": "Our own mean-field rate equations, with 15 sites a nm² and nothing fitted to measurements, ran from the clean face for up to 100 cycles. Residues can go on building up for thousands, so even a growth that isn't marked as still changing may later fall, or stop. By-products never return, one with a metal, Si or B but no C or H leaves no faster than its vapour pressure in that functional allows (where it isn't also a reactant, and the calculated solids and 100 Pa of O2 can make it up; RPBE's is often many powers of ten above the others', and can give false etching), and the face keeps its structure. In a cycle, residues stay on top and block the face, and a solid that their chemical potentials favour is only noted. The precursor was also run by itself, on the steps that all its cycles on this face share, and once more with its metal's carbides, nitrides, oxides and phosphides free to grow and one atomic layer of the film within reach. Any carbon of its own can also become graphite, with no barrier, in a third such run, and in no other. In those three its own O, and its N except on a nitride, are crowded as its other fragments are. No other solid has a surface of its own, so the model can miss the growth of an oxide that ends a real window. The cycles ended sooner only where they repeated exactly, or were very slow to integrate. Any others are marked as still changing if their deposit varied by over 5% plus 0.005 atoms a nm² in the last 30, unless they swing. A swing's mean can depend on the time steps. The metal and each calculated compound of the film's two elements can grow, with no barrier to nucleation or to mixing, though a bare metal atom reaches a compound only through its pure solid, and one atomic layer of the earlier film can react in each cycle, or in the whole of a reactant's run by itself. Many windows rest on that depth. Si or B that nothing takes up stays adsorbed, so its dose limits itself by assumption. Bare foreign adatoms that are under 1e-20 a site name no solid, unless the face also holds islands of them, or bare carbon chains.", "crowding": "A fragment's binding weakens as in DFT's layers of it, or of one with the same two or more atoms other than H, and steeply beyond the densest, which a small cell can make too sharp for a large ligand. Any other, and NH3, is raised by the layer's spreading pressure times its van der Waals footprint, and if it's volatile by at most its binding. Any attraction in DFT's layers is left out, unless single atoms gather into islands. A gas with a calculated vapour pressure counts as volatile above 1e-4 Pa, a sharp switch that can itself start or stop the growth. Only this cycle's own layers lend their curves, so another cycle on this face may crowd the same fragment differently. A molecule that may lie on top of the layer takes almost no room, so one that evaporates slowly can pile up past a layer. A metal complex's saddle is raised as its reactants are, and any other by the mean of its two sides. There are no hydrogen bonds between unlike species, so NH3 and H2O are hindered too much. In 5678 of our rev-vdW-DF2 calculations of a fragment or a saddle in a layer of another, made after this rule was chosen, the mean rise was 0.52 eV, and 0.80 eV by this rule, whose mean error was 0.50 eV (77% of the rises' mean size). 40% of those layers were of O, CO, Cl or F, and 75% on pure metals. A full layer can jam, since a step's products need their whole size in it, which can give a false lack of growth. Growth can be very sensitive to those sizes: making one residue 7% smaller cut one cycle's a hundredfold, and giving fragments that differ only in H their own sizes, in place of one, moved some onsets by over 200 K, in several functionals alike. The model also assumes that H crowds only H, that bare metal atoms crowd only each other, that a co-reactant's own O, N, halogen, Si, B, Al or Zn species crowd only each other (but for O beside a halide or oxide precursor), and that all the rest crowd each other. In DFT's layers those groups do crowd each other. The assumption stands in for a real layer's defects and for reactions on top of it, so the groups' amounts can add up to more than a real face holds. One further run has a single group. Where a layer was calculated in two cells, and its lone fragment binds more strongly in the wider one than in the narrower, that gain is left out, as is any smaller repulsion."}, "checks_against_measurements": ["This model missed our pass mark against published processes (70% of each outcome right, and temperatures within 50 K, better than guessing their median and 75% in order). So did an earlier version, whose cases guided its changes. It ran at its own doses, on flat faces, and is fitted to no case, but wasn't built blind to any. Growth counted, self-limited or not, at any temperature that the paper tried, unless one foreign solid stayed favoured. The figures are rev-vdW-DF2's. Its new cases are too few for a pass. Of 6 processes that grew the metal, it grew it in 3, but all of those are just old cases with one more dose. In 6 that grew an oxide or a nitride, it grew no metal, but nothing else either. For 7 precursors, its temperatures of decomposition were a mean 219 K from the published ones (42% of the absolute temperature; +162 K with its sign), or 120 K (23%; +40 K) if their carbon can become graphite, against 85 K for guessing their median. Many of the published ones are only upper bounds, and one is disputed. On the old cases, which are no test of the changes, it grew the metal in 19 of the 24 that did (RPBE in 4, and rev-vdW-DF2 in 2 if every adsorbate crowds every other), and wrongly in 3 of the 11 that didn't. It was off by 78 K (16%; +58 K) in 18 lowest reported temperatures of growth, against 47 K for guessing, and by 267 K (50%; +255 K) in 8 of decomposition, or 126 K (24%; +37 K) with graphite, against 86 K. Temperatures outside 50 to 650 °C count as those ends, and without graphite 9 of the 15 precursors didn't decompose below 650 °C. Most of the processes that grew the metal burn the ligands of Ru, Rh or Ir, and none confirms the model's growth from a chloride, or of a silicide or an aluminide.", "The model also missed our pass mark on published processes for Co, Cu, Ni, Pt, W and four nitrides, with no silicide or aluminide among them. They were listed beforehand, but the model was then changed after runs on closely related cycles, and a few weren't calculated. In rev-vdW-DF2 it grew the metal in 13 of 15 that did (7 if every adsorbate crowds every other, and 4 in RPBE), though two of those were only a Cu precursor's own decomposition. The count stayed at 13 until more of nitrogen's steps were added, which made it 14, but that came after these results had been seen, so the gain is no test. It grew the metal in just 2 of 12 more that had been set aside as poorer tests. It grew a conducting nitride in 2 of 10 that did, and only from 450 °C. Of 28 that gave an oxide, another nitride or nothing, it wrongly grew the conductor in 11 (4 with that crowding), and nothing in 14. With O₂ or O₃ as the only co-reactant, all 12 processes of Co, Cu, Ni and W really gave oxides, but it gave the metal in 7. It was off by a mean 122 K (23% of the absolute temperature; +89 K with its sign) in 11 lowest reported temperatures of growth, most of all on the nitrides, against 79 K for guessing their median. In 11 temperatures of decomposition, many only bounds and none on Cu or Ni, it was off by 264 K (51%; +264 K), or 135 K (26%; +84 K) with graphite, against 66 K. Those figures count as 650 °C the 2 that didn't grow below that, and the 7 that didn't decompose (1 with graphite).", "Against the tabulated enthalpies of 26 whole reactions of 12 precursors (halides, carbonyls and RuO₄), for each molecule of precursor, the mean absolute error was 1.57 eV (47% of the mean size) in rev-vdW-DF2, 1.59 (47%) in r²SCAN+rVV10, 1.94 (57%) in optB88-vdW and 1.76 (52%) in RPBE. Every one was too far uphill in every method, so the methods' spread doesn't show this error. VASP repeated three of them in all but RPBE, and was a further 0.05 to 0.36 eV uphill (2% to 13% of the error). In rev-vdW-DF2, 93 differences between them of over 0.3 eV (5.1 on average) were 15% off, and 95% had the right sign. So rev-vdW-DF2 missed our pass mark (0.5 eV and 15%). For 3 that burn two precursors' ligands, the mean absolute error was 5.53 eV (8.9% of the mean size) in rev-vdW-DF2, 4.46 (7.1%) in r²SCAN+rVV10, 5.67 (9.1%) in optB88-vdW and 4.88 (7.8%) in RPBE. So rev-vdW-DF2 missed our pass mark (the same).", "Against 15 barriers of small molecules on Ru, Rh, Ir and NiAl, derived from measurements (three are those of functionals that match molecular beams, one of them RPBE), the mean absolute error was 0.41 eV (46% of the mean size) in rev-vdW-DF2, 0.50 (55%) in r²SCAN+rVV10, 0.35 (39%) in optB88-vdW and 0.16 (18%) in RPBE. On average rev-vdW-DF2 put the 7 from the gas 0.56 eV (77%) too low, the 5 splittings on the surface 0.29 eV (31%) too low and the 3 recombinations 0.28 eV (22%) too high. In rev-vdW-DF2, 29 differences between them of over 0.2 eV (0.87 on average) were 58% off, and 86% had the right sign. So rev-vdW-DF2 missed our pass mark (0.2 eV and 25%, with differences under 50% off and 85% right in sign). RPBE met it. Trends between faces are barely tested. No measured case had a halogen, a precursor or a large ligand, or was on Mo or a silicide.", "Against 9 binding energies of H, O and small molecules on Ru, Rh and Ir, derived from measurements, the mean absolute error was 0.33 eV (29% of the mean size) in rev-vdW-DF2, 0.49 (43%) in r²SCAN+rVV10, 0.33 (29%) in optB88-vdW and 0.29 (25%) in RPBE. In rev-vdW-DF2, all of them were too strong. RPBE's error is mostly that of NH₃ and two alkanes, which it binds too weakly or not at all. In rev-vdW-DF2, 7 differences between them of over 0.2 eV (0.61 on average) were 25% off, and 100% had the right sign. So rev-vdW-DF2 missed our pass mark (0.2 eV and 25%, with differences under 50% off and 85% right in sign). Trends between faces are barely tested. No measured case had a halogen, a precursor or a large ligand, or was on Mo or a compound."], "this_network": {"fragments": 77, "steps": {"with a saddle": 100, "with no saddle on their lowest proposed path": 2, "dropped, since a fragment of theirs falls apart by itself": 2}, "layers": 13}, "how_steps_are_given": "Each functional's list is the reaction energy and the barrier (electronic, in eV), and log10 of the rate constant per second at 200, 300 and 400 °C. All are for the bare face, and count from reactants that lie apart, so crowding changes them. A rate is the constant times each reactant's coverage, and a landing's is for one site at its dose's pressure. The bonds and the prefactor are rev-vdW-DF2's, and the prefactor goes with the electronic barrier at 300 °C. The lists of fastest steps rank only scissions, chosen transfers and desorption, and not additions or most other reverse steps, which may be faster.", "cycle": {"simulation": "rev-vdW-DF2's at 400 °C", "outcome": "no growth of CoSi2, with solid SiC favoured", "route": "A closed route for one unit of film, which doesn't run at any useful rate. It's pieced together from the commonest steps in any of that simulation's cycles, with a preference for taking up a co-reactant and for ordinary by-products.", "net": {"reaction": "Co(EtCp)2(g) + 4 SiH3Cl(g) → CoSi2(s) + 2 cyclo[C(CHCH3)CHCHCHCH](g) + 2 SiCl2(g) + 7 H2(g)", "electronic energy, and free energy at 200, 300 and 400 °C with each gas at 1 bar, in eV": {"rev-vdW-DF2": [2.85, -1.33, -2.09, -2.85], "r²SCAN+rVV10": [4.09, -0.1, -0.85, -1.61], "optB88-vdW": [3.12, -1.07, -1.82, -2.58], "RPBE": [2.81, -1.37, -2.12, -2.89]}, "agreement": "The functionals agree on the sign at 300 °C, where they differ by up to 1.27 eV, or 74% of its mean size.", "by_other_methods": {"about": "Enthalpy at 298 K, partly from measurement. The gases and the solid's free atoms are in each method, in Gaussians, with rev-vdW-DF2's vibrations. The atoms condense by their elements' measured enthalpies of sublimation (CRC Handbook, 2000), and a compound forms from its elements in rev-vdW-DF2. It has no spin–orbit coupling, whose lowering of a heavy atom would put deposition further downhill. No rate or simulation uses it. Against the tabulated enthalpies of 12 reductions of gaseous halides and oxides by H₂, the mean absolute error was 0.46 eV (20% of the mean size) in ωB97M-V, 0.55 (23%) in ωB97M(2) and 0.35 (15%) in CCSD(T). So ωB97M-V missed our pass mark (0.5 eV and 15%). On the 26 reactions by which the slabs' methods were checked, the mean absolute error was 0.72 eV (21% of the mean size) in ωB97M-V, 0.85 (25%) in ωB97M(2) and 0.32 (9.4%) in CCSD(T). On the 3 that burn ligands, the mean absolute error was 1.68 eV (2.7% of the mean size) in ωB97M-V, 1.68 (2.7%) in ωB97M(2) and 0.32 (2.1%) in CCSD(T) (on the 1 that gave a value). No scored case had Rh or Ir. The double hybrid ωB97M(2) can break down on Ni and Co complexes: it gives 4.0 eV for Ni(CO)4 → Ni + 4 CO, over twice CCSD(T)'s 1.9. No scored case had Co.", "enthalpy_at_25_°C_eV": {"ωB97M-V": 2.66, "ωB97M(2)": 4.48}}}, "doses": [{"dose": "Co(EtCp)2", "sum": "Co(EtCp)2(g) + 2 Si* → CoSi2(s) + 2 cyclo[C(CHCH3)CHCHCHCH](g) + H2(g)", "steps": [{"step": "Co(EtCp)2(g) → Co(EtCp)2*", "rev-vdW-DF2": [-1.75, 0.0, 3.7, 3.7, 3.6], "r²SCAN+rVV10": [-1.74, 0.0, 3.7, 3.7, 3.6], "optB88-vdW": [-1.89, 0.0, 3.7, 3.7, 3.6], "RPBE": [-0.47, 0.0, 1.4, 0.8, 0.5]}, {"step": "Co(EtCp)2* → Co(cyclo[C(CHCH3)CHCHCHCH])(EtCp)* + H*", "rev-vdW-DF2": [0.11, 0.92, 3.9, 5.4, 6.4], "r²SCAN+rVV10": [-0.15, 0.92, 3.9, 5.4, 6.4], "optB88-vdW": [0.26, 1.03, 2.7, 4.4, 5.6], "RPBE": [1.45, 1.45, -2.8, -0.4, 1.3], "bonds_at_the_saddle": "C–H 1.57 Å", "log10_prefactor": 13.5}, {"step": "Co(cyclo[C(CHCH3)CHCHCHCH])(EtCp)* → Co(EtCp)* + cyclo[C(CHCH3)CHCHCHCH]*", "rev-vdW-DF2": [-1.92, 7.5, 8.6, 9.4], "r²SCAN+rVV10": [-2.1, 0.5, 8.7, 9.6, 10.3], "optB88-vdW": [-1.89, 0.49, 8.8, 9.7, 10.3], "RPBE": [-2.22, 0.46, 9.1, 9.9, 10.5], "bonds_at_the_saddle": "Co–C 2.64 Å", "log10_prefactor": 14.0}, {"step": "Co(EtCp)* → Co* + (EtCp)*", "rev-vdW-DF2": [-0.3, 0.36, 9.8, 10.4, 10.8], "r²SCAN+rVV10": [-0.31, 0.49, 8.4, 9.2, 9.8], "optB88-vdW": [-0.13, 0.48, 8.5, 9.3, 9.9], "RPBE": [-0.07, 0.59, 7.3, 8.3, 9.1], "bonds_at_the_saddle": "Co–C 2.79 Å", "log10_prefactor": 13.5}, {"step": "(EtCp)* → cyclo[C(CHCH3)CHCHCHCH]* + H*", "rev-vdW-DF2": [-0.24, 0.14, 10.9, 11.0, 11.0], "r²SCAN+rVV10": [-0.39, 0.07, 11.6, 11.5, 11.5], "optB88-vdW": [-0.23, 0.19, 10.4, 10.5, 10.6], "RPBE": [0.2, 0.58, 6.2, 7.0, 7.6], "bonds_at_the_saddle": "C–H 1.54 Å", "log10_prefactor": 12.2}, {"step": "cyclo[C(CHCH3)CHCHCHCH]* → cyclo[C(CHCH3)CHCHCHCH](g)", "times": "2", "rev-vdW-DF2": [2.22, 2.22, -3.1, 0.9, 3.8], "r²SCAN+rVV10": [2.59, 2.59, -7.1, -2.3, 1.0], "optB88-vdW": [2.15, 2.15, -2.3, 1.6, 4.3], "RPBE": [0.53, 0.53, 13.0, 13.1, 13.1], "log10_prefactor": 20.5}, {"step": "2 H* → H2*", "rev-vdW-DF2": [0.13, 0.34, 10.7, 11.4, 11.8], "r²SCAN+rVV10": [0.29, 0.49, 9.2, 10.1, 10.7], "optB88-vdW": [0.09, 0.34, 10.7, 11.4, 11.8], "RPBE": [0.07, 0.31, 11.1, 11.7, 12.1], "bonds_at_the_saddle": "H–H 1.38 Å", "log10_prefactor": 14.4}, {"step": "H2* → H2(g)", "rev-vdW-DF2": [0.39, 0.39, 11.3, 11.8, 12.2], "r²SCAN+rVV10": [0.52, 0.52, 9.9, 10.7, 11.2], "optB88-vdW": [0.36, 0.36, 11.6, 12.1, 12.4], "RPBE": [0.22, 0.22, 13.0, 13.1, 13.1], "log10_prefactor": 15.3}, {"step": "Co* → Co(s)", "reaction_energy_eV": {"rev-vdW-DF2": 1.18, "r²SCAN+rVV10": 1.08, "optB88-vdW": 1.07, "RPBE": 1.26}}, {"step": "Co(s) + Si* → CoSi(s)", "reaction_energy_eV": {"rev-vdW-DF2": -1.18, "r²SCAN+rVV10": -0.94, "optB88-vdW": -1.02, "RPBE": -1.03}}, {"step": "CoSi(s) + Si* → CoSi2(s)", "reaction_energy_eV": {"rev-vdW-DF2": -0.18, "r²SCAN+rVV10": -0.16, "optB88-vdW": -0.19, "RPBE": -0.08}}]}, {"dose": "SiH3Cl", "sum": "4 SiH3Cl(g) → 2 SiCl2(g) + 6 H2(g) + 2 Si*", "steps": [{"step": "SiH3Cl(g) → SiH3Cl*", "times": "4", "rev-vdW-DF2": [-0.44, 0.0, 5.0, 5.0, 4.9], "r²SCAN+rVV10": [-0.51, 0.0, 5.0, 5.0, 4.9], "optB88-vdW": [-0.49, 0.0, 5.0, 5.0, 4.9], "RPBE": [0.16, 0.16, 0.3, 0.9, 1.3]}, {"step": "SiH3Cl* → SiH2Cl* + H*, with no saddle by assumption", "times": "4", "note": "Many starts of SiH3Cl* fell apart as they relaxed on the learned potential PET-MAD, so the simulation lets it split and rejoin with no saddle, beside any path that has one. DFT didn't test that.", "reaction_energy_eV": {"rev-vdW-DF2": -0.92, "r²SCAN+rVV10": -1.23, "optB88-vdW": -0.77, "RPBE": -0.81}}, {"step": "SiH2Cl* → SiHCl* + H*", "times": "4", "rev-vdW-DF2": [0.05, 0.11, 12.4, 12.6, 12.7], "r²SCAN+rVV10": [0.01, 0.17, 11.8, 12.1, 12.3], "optB88-vdW": [0.07, 0.11, 12.4, 12.6, 12.7], "RPBE": [0.03, 0.05, 13.0, 13.1, 13.1], "bonds_at_the_saddle": "Si–H 2.24 Å", "log10_prefactor": 13.6}, {"step": "SiHCl* → SiCl* + H*", "times": "4", "rev-vdW-DF2": [-0.46, 0.03, 13.0, 13.0, 13.0], "r²SCAN+rVV10": [-0.69, 0.0, 13.0, 13.1, 13.1], "optB88-vdW": [-0.3, 0.14, 11.8, 12.0, 12.2], "RPBE": [-0.51, 0.0, 13.0, 13.1, 13.1], "bonds_at_the_saddle": "Si–H 2.16 Å", "log10_prefactor": 13.3}, {"step": "SiCl* → Cl* + Si*", "times": "2", "rev-vdW-DF2": [0.43, 0.95, 2.8, 4.5, 5.8], "r²SCAN+rVV10": [0.47, 1.23, -0.3, 2.0, 3.6], "optB88-vdW": [0.31, 0.86, 3.8, 5.4, 6.5], "RPBE": [0.6, 1.21, 0.0, 2.2, 3.8], "bonds_at_the_saddle": "Si–Cl 2.77 Å", "log10_prefactor": 12.9}, {"step": "SiCl* + Cl* → SiCl2*", "times": "2", "rev-vdW-DF2": [0.48, 0.82, 4.3, 5.8, 6.9], "r²SCAN+rVV10": [0.7, 1.01, 2.3, 4.2, 5.5], "optB88-vdW": [0.32, 0.79, 4.6, 6.1, 7.1], "RPBE": [0.48, 0.82, 4.3, 5.8, 6.9], "bonds_at_the_saddle": "Si–Cl 2.61 Å", "log10_prefactor": 13.1}, {"step": "SiCl2* → SiCl2(g)", "times": "2", "rev-vdW-DF2": [2.17, 2.17, -5.4, -1.6, 1.0], "r²SCAN+rVV10": [2.61, 2.61, -10.1, -5.4, -2.2], "optB88-vdW": [2.15, 2.15, -5.2, -1.4, 1.2], "RPBE": [1.51, 1.51, 1.6, 4.2, 6.0], "log10_prefactor": 17.5}, {"step": "2 H* → H2*", "times": "6", "values": "as above"}, {"step": "H2* → H2(g)", "times": "6", "values": "as above"}]}]}, "competing_reactions": {"fastest_steps_of_each_reactant_and_ligand": {"Co(EtCp)2*": [{"step": "Co(EtCp)2* → Co(cyclo[C(CHCH3)CHCHCHCH])(EtCp)* + H*", "values": "as above"}, {"step": "Co(EtCp)2* → Co(EtCp)2(g)", "rev-vdW-DF2": [1.75, 1.75, 1.6, 4.6, 6.7], "r²SCAN+rVV10": [1.74, 1.74, 1.7, 4.7, 6.8], "optB88-vdW": [1.89, 1.89, 0.2, 3.4, 5.7], "RPBE": [0.47, 0.47, 13.0, 13.1, 13.1], "log10_prefactor": 20.0}, {"step": "Co(EtCp)2* + H* → Co(EtCp)* + EtCpH*", "note": "Its top is the highest of several saddles.", "rev-vdW-DF2": [-1.86, 1.65, -3.8, -0.9, 1.1], "r²SCAN+rVV10": [-2.09, 1.51, -2.3, 0.3, 2.2], "optB88-vdW": [-1.77, 1.67, -4.1, -1.1, 0.9], "RPBE": [-0.87, 2.05, -8.1, -4.4, -1.9], "bonds_at_the_saddle": "Co–C 2.01 Å, C–H 2.88 Å", "log10_prefactor": 13.6}], "SiH3Cl*": [{"step": "SiH3Cl* → SiH3Cl(g)", "rev-vdW-DF2": [0.44, 0.44, 11.3, 11.9, 12.3], "r²SCAN+rVV10": [0.51, 0.51, 10.5, 11.3, 11.7], "optB88-vdW": [0.49, 0.49, 10.8, 11.5, 11.9], "RPBE": [-0.16, 0.0, 13.0, 13.1, 13.1], "log10_prefactor": 15.7}, {"step": "SiH3Cl* → SiH2Cl* + H*", "rev-vdW-DF2": [-0.92, 0.06, 11.6, 11.6, 11.7], "r²SCAN+rVV10": [-1.23, 0.08, 11.4, 11.5, 11.5], "optB88-vdW": [-0.77, 0.05, 11.7, 11.7, 11.8], "RPBE": [-0.81, 0.05, 11.7, 11.7, 11.8], "bonds_at_the_saddle": "Si–H 1.51 Å", "log10_prefactor": 12.2}, {"step": "SiH3Cl* → SiH3* + Cl*", "rev-vdW-DF2": [-0.94, 0.48, 7.8, 8.7, 9.3], "r²SCAN+rVV10": [-1.18, 0.43, 8.3, 9.1, 9.6], "optB88-vdW": [-0.81, 0.56, 7.0, 8.0, 8.7], "RPBE": [-0.76, 0.65, 6.0, 7.2, 8.0], "bonds_at_the_saddle": "Si–Cl 2.19 Å", "log10_prefactor": 12.9}], "(EtCp)*": [{"step": "(EtCp)* → cyclo[C(CHCH3)CHCHCHCH]* + H*", "values": "as above"}, {"step": "(EtCp)* → CH3CH2CCHCHCHCH*", "rev-vdW-DF2": [0.03, 0.79, 4.5, 5.8, 6.8], "r²SCAN+rVV10": [-0.14, 0.57, 6.8, 7.8, 8.4], "optB88-vdW": [0.09, 0.91, 3.1, 4.7, 5.9], "RPBE": [0.34, 0.97, 2.5, 4.2, 5.4], "bonds_at_the_saddle": "C–C 2.11 Å", "log10_prefactor": 12.8}]}, "the_precursor_alone": {"about": "One dose and purge of the precursor on the clean face at 400 °C, in rev-vdW-DF2's simulation.", "gases_given_off_less_taken_up_per_nm2": {"H2(g)": 6.6, "Co(EtCp)2(g)": -1.2, "cyclo[C(CHCH3)CHCHCHCH](g)": 0.012}, "left_on_each_nm2": {"Si*": 7.0, "Co*": 3.9, "cyclo[CCCHCHCH]*": 1.6, "CCC*": 0.89, "cyclo[C(CCH2)CCHCHCH]*": 0.82, "C2*": 0.17}, "one_of_its_routes": "Co(EtCp)2(g) → Co* + 2 cyclo[C(CCH2)CCHCHCH]* + 4 H2(g)", "steps": [{"step": "Co(EtCp)2(g) → Co(EtCp)2*", "values": "as above"}, {"step": "Co(EtCp)2* → Co(cyclo[C(CHCH3)CHCHCHCH])(EtCp)* + H*", "values": "as above"}, {"step": "Co(cyclo[C(CHCH3)CHCHCHCH])(EtCp)* → Co(EtCp)* + cyclo[C(CHCH3)CHCHCHCH]*", "values": "as above"}, {"step": "Co(EtCp)* → Co* + (EtCp)*", "values": "as above"}, {"step": "(EtCp)* → cyclo[C(CHCH3)CHCHCHCH]* + H*", "values": "as above"}, {"step": "cyclo[C(CHCH3)CHCHCHCH]* → cyclo[C(CCH3)CHCHCHCH]* + H*", "times": "2", "rev-vdW-DF2": [0.05, 1.08, 3.7, 5.6, 6.9], "r²SCAN+rVV10": [-0.06, 1.05, 4.1, 5.8, 7.1], "optB88-vdW": [0.06, 1.19, 2.6, 4.6, 6.1], "RPBE": [0.1, 1.15, 3.1, 5.0, 6.4], "bonds_at_the_saddle": "C–H 1.89 Å", "log10_prefactor": 15.1}, {"step": "cyclo[C(CCH3)CHCHCHCH]* → cyclo[C(CCH2)CHCHCHCH]* + H*", "times": "2", "rev-vdW-DF2": [0.59, 0.85, 4.1, 5.5, 6.6], "r²SCAN+rVV10": [0.51, 0.79, 4.7, 6.1, 7.0], "optB88-vdW": [0.68, 0.98, 2.7, 4.4, 5.6], "RPBE": [0.72, 0.97, 2.9, 4.6, 5.7], "bonds_at_the_saddle": "C–H 1.59 Å", "log10_prefactor": 13.0}, {"step": "cyclo[C(CCH2)CHCHCHCH]* → cyclo[C(CCH2)CCHCHCH]* + H*", "times": "2", "rev-vdW-DF2": [-0.05, 0.68, 7.6, 8.8, 9.6], "r²SCAN+rVV10": [-0.12, 0.68, 7.6, 8.8, 9.6], "optB88-vdW": [-0.09, 8.4, 9.4, 10.1], "RPBE": [-0.2, 0.48, 9.7, 10.5, 11.1], "bonds_at_the_saddle": "C–H 1.67 Å", "log10_prefactor": 14.8}, {"step": "2 H* → H2*", "times": "4", "values": "as above"}, {"step": "H2* → H2(g)", "times": "4", "values": "as above"}]}, "by_thermodynamics": {"about": "Each reactant's most favourable overall reaction by itself or with the film, whatever its rate, among the calculated solids and this network's gases, by rev-vdW-DF2's free energy at 300 °C.", "Co(EtCp)2": {"reaction": "15 CoSi2(s) + Co(EtCp)2(g) → 16 CoSi(s) + 14 SiC(s) + 9 H2(g)", "electronic energy, and free energy at 200, 300 and 400 °C with each gas at 1 bar, in eV": {"rev-vdW-DF2": [-6.59, -11.88, -12.59, -13.29], "r²SCAN+rVV10": [-6.33, -11.62, -12.33, -13.03], "optB88-vdW": [-7.06, -12.35, -13.06, -13.76], "RPBE": [-2.45, -7.74, -8.45, -9.15]}, "agreement": "The functionals agree on the sign at 300 °C, where they differ by up to 4.61 eV, or 40% of its mean size."}, "SiH3Cl": {"reaction": "SiH3Cl(g) → 3/4 Si(s) + 1/4 SiCl4(g) + 3/2 H2(g)", "electronic energy, and free energy at 200, 300 and 400 °C with each gas at 1 bar, in eV": {"rev-vdW-DF2": [-0.21, -0.53, -0.59, -0.65], "r²SCAN+rVV10": [-0.18, -0.5, -0.56, -0.62], "optB88-vdW": [-0.17, -0.5, -0.56, -0.62], "RPBE": [-0.01, -0.33, -0.39, -0.45]}, "agreement": "The functionals agree on the sign at 300 °C, where they differ by up to 0.20 eV, or 38% of its mean size."}}, "decomposition_in_the_gas": {"method": "Single points in Gaussian bases in our DFT code, on PBE0-D3(BJ) structures, for the single steps that a search with the learned potential OrbMol-v2 found likeliest. Saddles have transition-state theory's rates, and bonds that break without one a ceiling, from rejoining at every collision. The rates are for 10 Pa of the vapour in 100 Pa of N2, and are forward ones alone, so less is lost where the products rejoin. Surfaces, chains and routes of several steps aren't counted, and can be far faster. Against 5 measured rates of silanes' and aluminium alkyls' eliminations at high pressure, the rates were off by a mean factor of 18.1 in ωB97M-V, 19.8 in PBE0-D3(BJ) and 86.0 in r²SCAN-D4. As free-energy barriers, in ωB97M-V, 8 differences between them of over 0.2 eV (0.68 on average) were 29% off, and 100% had the right sign. So ωB97M-V missed our pass mark (tenfold, with differences under 50% off and 85% right in sign). No transition metal's rate was checked, nor the slowing at low pressure. These rates aren't in the simulation.", "Co(EtCp)2": {"fastest_at_400_°C": "Co(EtCp)2 → Co(cyclo[C(CH2)CHCHCHCH])(EtCp) + CH3", "doubts": ["Some of these results are doubtful; see the notes after them."], "log10 of a ceiling on the calculated channels' forward rate per second at 200, 300 and 400 °C": {"ωB97M-V": [-14.2, -8.6, -4.6], "PBE0-D3(BJ)": [-12.2, -7.0, -3.3], "r²SCAN-D4": [-6.2, -2.0, 0.9], "ωB97M(2)": [-1.8, 1.6, 4.0]}, "notes_on_the_results": {"doubts": ["The energy of Co(EtCp)2 → Co(cyclo[C(CH2)CHCHCHCH])(EtCp) + CH3 by ωB97M(2) lies 40 kJ/mol outside the other functionals' 238 to 310 (all electronic). Either side may be wrong."]}}, "SiH3Cl": {"fastest_at_400_°C": "SiH3Cl → SiHCl + H2", "log10 of the calculated channels' forward rate per second at 200, 300 and 400 °C": {"ωB97M-V": [-16.1, -11.2, -7.7], "PBE0-D3(BJ)": [-14.9, -10.2, -6.9], "r²SCAN-D4": [-14.4, -9.8, -6.6], "ωB97M(2)": [-17.2, -12.1, -8.5], "CCSD(T)": [-16.5, -11.5, -8.0]}}}}, "simulated_growth": {"about": "Simulated every 25 °C. Growth is the metal's atoms a nm² in the last cycle, and counts from 0.15. It's unlimited, as in chemical vapour deposition, if it's over 30 or if a dose of the precursor by itself still deposits over a quarter as much after 200 to 1,900 s of it, on the shared steps, which lack any traps or routes that this cycle's add. That deposit may then still be changing, by tenfold or more. What one reactant deposits otherwise is named at about that share, and etching is a net loss of the metal. Such rates assume an endless supply of gas. Self-limited growth needn't be saturated, since the cycle may clear the residues that stop a reactant by itself. A window is where growth is self-limited, the metal's share of the deposit is within 9 at.% of the film's, the precursor doesn't go on depositing with its residues, and no foreign solid is named. One is named only if it's favoured at the end of every dose (in unlimited growth, of the precursor's), among the elements and the incomplete set of compounds, nearly all binary, that were calculated. The face also has to hold over one atom a nm² of each of its foreign elements, even if only in whole ligands, so a solid may be favoured within a window too. Of several, the one that gains most for each of its atoms is named, though another may be more stable. All four functionals put every checked deposition from a halide, a carbonyl or RuO4 too far uphill, by about half of its enthalpy's mean size, so a lack of growth, or etching, may be false even where they agree.", "doubt": "Any metal from the precursor by itself grows at this compound face's rates, though it would soon cover the face, so such growth may be false. The precursor's carbon has no sink in the model's main runs, so any that stays shuts the face, and limits the growth by assumption. A lack of deposition by the precursor alone, or a window's upper end, is therefore no sign that it's stable. In the other limit, if its carbon can also become graphite with no barrier, which may be too easy, the precursor alone first goes on depositing at 400 °C in rev-vdW-DF2. Only bare C atoms and chains become graphite, so any other fragments can jam the face, and delay that by over 100 K. Near or below the simulated amounts of SiCl*, DFT's layers rebuild the face or react, so their saturation is unsure, and a real face may go on reacting.", "rev-vdW-DF2": {"outcomes": {"50 °C": "no growth of CoSi2", "75 to 650 °C": "no growth of CoSi2, with solid SiC favoured"}, "°C": [100, 150, 200, 250, 300, 350, 400], "Co in a cycle": [0, 0, 0, 0, 0, 0, 0], "Si in a cycle": [0, 0, 0, 0, 0, 0, 0], "Co from the precursor alone, with no sink for its carbon": [0, 0, 0, 0, 0, 0, 0], "Co from the precursor alone, if its residues can form solids, and its carbon graphite, with no barrier": [0, 0, 0, 0, 0.0054, 0.017, 0.19], "still_changing_in_the_last_cycle": "100 and 550 to 575 °C", "C left in broken ligands by its first dose": [17, 17, 17, 17, 17, 17, 17], "at_400_°C_where_the_cycles_give_no_growth": {"left_on_each_nm2": {"Si*": 16, "CCC*": 1.6, "cyclo[CCCHCHCH]*": 1.5, "CHCHCCC*": 1.1}}}, "r²SCAN+rVV10": {"outcomes": {"50 to 75 °C": "no growth of CoSi2", "100 to 150 °C": "no growth of CoSi2, with solid SiC favoured", "175 to 200 °C": "no growth of CoSi2, with solid C favoured", "225 to 650 °C": "no growth of CoSi2, with solid SiC favoured"}, "°C": [100, 150, 200, 250, 300, 350, 400], "Co in a cycle": [0, 0, 0, 0, 0, 0, 0], "Si in a cycle": [0, 0, 0, 0, 0, 0, 0], "Co from the precursor alone, with no sink for its carbon": [0, 0, 0, 0, 0, 0, 0], "Co from the precursor alone, if its residues can form solids, and its carbon graphite, with no barrier": [0, 0, 0, 0, 0, 0.036, 0.63], "C left in broken ligands by its first dose": [17, 17, 17, 17, 17, 17, 17], "at_400_°C_where_the_cycles_give_no_growth": {"left_on_each_nm2": {"Si*": 16, "CHCHCCC*": 2.5, "CCC*": 1.4, "C2*": 0.17}, "most_limiting_step": "The face is still slowly filling with C, of which the doses remove less than they bring."}}, "optB88-vdW": {"outcomes": {"50 °C": "no growth of CoSi2", "75 to 475 °C": "no growth of CoSi2, with solid SiC favoured", "500 °C": "no growth of CoSi2, with solid C favoured", "525 to 550 °C": "no growth of CoSi2, with solid C favoured; the precursor by itself deposits more if its residues can form Co3C (which is unstable to its elements at 300 °C, and so stands for an impure film)", "575 to 650 °C": "no growth of CoSi2, with solid SiC favoured; the precursor by itself deposits more if its residues can form Co3C (which is unstable to its elements at 300 °C, and so stands for an impure film)"}, "°C": [100, 150, 200, 250, 300, 350, 400], "Co in a cycle": [0, 0, 0, 0, 0.0071, 0, 0], "Si in a cycle": [0, 0, 0, 0, 0.014, 0, 0], "Co from the precursor alone, with no sink for its carbon": [0, 0, 0, 0, 0, 0.014, 0], "Co from the precursor alone, if its residues can form solids, and its carbon graphite, with no barrier": [0, 0, 0, 0, 0.022, 0.026, 0.11], "still_changing_in_the_last_cycle": "275, 325 and 500 to 650 °C", "C left in broken ligands by its first dose": [17, 17, 17, 17, 17, 17, 17], "at_400_°C_where_the_cycles_give_no_growth": {"left_on_each_nm2": {"Si*": 15, "cyclo[CCCHCHCH]*": 2.1, "CCC*": 1.5, "CHCHCCC*": 0.55}}}, "RPBE": {"outcomes": {"50 to 650 °C": "no growth of CoSi2"}, "°C": [100, 150, 200, 250, 300, 350, 400], "Co in a cycle": [0, 0, 0, 0, 0, 0, 0], "Si in a cycle": [0.0077, 0.0078, 0, 0, 0, 0, 0], "Co from the precursor alone, with no sink for its carbon": [0, 0, 0, 0, 0, 0, "etches all within reach"], "Co from the precursor alone, if its residues can form solids, and its carbon graphite, with no barrier": [0, 0, 0, 0, 0, 0, 0], "still_changing_in_the_last_cycle": "100 and 150 °C", "C left in broken ligands by its first dose": [0, 0, 0, 0, 0, 0, 0], "at_400_°C_where_the_cycles_give_no_growth": {"left_on_each_nm2": {"Si*": 15}}}, "rev-vdW-DF2, if every adsorbate crowds every other": {"50 to 650 °C": "no growth of CoSi2"}, "rev-vdW-DF2, if a metal atom can join or leave the film with one halogen, as at a kink": {"50 °C": "no growth of CoSi2", "75 to 650 °C": "no growth of CoSi2, with solid SiC favoured"}}, "one_simulated_cycle": {"about": "Cycle 100 of rev-vdW-DF2's simulation at 400 °C, on each nm². Only the largest amounts are given.", "doses": [{"dose": "Co(EtCp)2", "gases_given_off_less_taken_up": {}, "left_after_its_purge": {"Si*": 16, "CCC*": 1.6, "cyclo[CCCHCHCH]*": 1.5, "CHCHCCC*": 1.1}, "change_in_solids": {}}, {"dose": "SiH3Cl", "gases_given_off_less_taken_up": {}, "left_after_its_purge": {"Si*": 16, "CCC*": 1.6, "cyclo[CCCHCHCH]*": 1.5, "CHCHCCC*": 1.1}, "change_in_solids": {}}]}, "simulated_window_up_to_400_°C": {"rev-vdW-DF2": "none", "r²SCAN+rVV10": "none", "optB88-vdW": "none", "RPBE": "none", "agreement": "No functional has one.", "rev-vdW-DF2, if every adsorbate crowds every other": "none", "rev-vdW-DF2, if a metal atom can join or leave the film with one halogen, as at a kink": "none"}}